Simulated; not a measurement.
{"formula": "MoSi2", "space_group": "Pnma", "property": "plasma frequency and Fermi velocity", "method": {"name": "r²SCAN", "program": "The DFT code and BoltzTraP2 26.3.1", "known_error": "In our tests on 28 metals, its plasma frequencies missed the measured ones by 13% in the median and were mostly too high, most of all in the magnets Fe and FeSn, at 1.7 and 2.6 times the measured."}, "notes": ["BoltzTraP2 interpolated the bands from 530 irreducible k-points. The sums over the Fermi surface are at 300 K, without spin–orbit coupling. The plasma frequency is Drude's, unscreened. All electrons are taken to have one mean free path λ, which isn't calculated. Correlations that make electrons heavier are left out."], "caution": "Some of these results are doubtful; see the notes after them.", "structure": {"cell": {"a": 6.05, "b": 3.333, "c": 8.376}, "sites": [["Mo", "4c", 0.2487, 0.25, 0.1739], ["Si", "4c", 0.3649, 0.25, 0.4627], ["Si", "4c", 0.4331, 0.25, 0.8789]], "relaxed_in": "r²SCAN", "starting_structure": "a calculated one from the Alexandria database"}, "values": {"plasma_frequency_eV": 1.48, "rms_fermi_velocity_1e5_m_per_s": 4.06, "resistivity_times_mean_free_path_1e-16_ohm_m2": 95.7, "lowest_plasma_frequency_eV": 1.37, "highest_plasma_frequency_eV": 1.66, "resistivity_times_mean_free_path_along_best_axis_1e-16_ohm_m2": 84.3, "resistivity_times_mean_free_path_along_worst_axis_1e-16_ohm_m2": 103}, "ground_state": {"method": "r²SCAN", "program": "dft", "energy_above_hull_meV_per_atom": 8, "magnetic_order": "none"}, "notes_on_the_results": {"notes": ["The plasma frequency is 1.66 eV along c, 1.41 along a and 1.37 along b, with a root mean square of 1.48.", "The resistivity times λ is 84.3 × 10⁻¹⁶ Ω m² along c, 102 along b and 103 along a, with a harmonic mean of 95.7.", "In this method it has few carriers, whose number rests on a slight overlap of the bands, so these figures are only rough.", "The remaining notes are on the crystal's structure and ground state.", "The crystal lies 8 meV per atom above another structure of this formula, a measured one (COD 1010282) in space group I4/mmm."]}, "run_times": {"this_property": ["r²SCAN single point with band energies, 5 runs (12 atoms, 270 k-points): from 5 s (bands at 84 k-points) to 11 s (bands at 530 k-points) on 16 vCPUs (AMD EPYC), summing to 40 s.", "BoltzTraP2, band interpolation and Boltzmann transport, 3 runs (12 atoms, 4 bands): from 4 s (84 irreducible k-points) to 6 s (530 irreducible k-points) on 4 vCPUs (AMD EPYC), summing to 14 s.", "Together these used 12 vCPU-minutes."]}}